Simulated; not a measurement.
{"formula": "IrAsSe", "space_group": "Pca2_1", "property": "lattice thermal conductivity", "of": {"temperature_K": 600}, "method": {"name": "the phonons' Boltzmann equation with three-phonon, four-phonon and isotope scattering, and wave-like tunnelling between branches, on forces from r²SCAN", "program": "The DFT code, phono3py 4.13 and FourPhonon 1.3, with our own scripts for the force constants", "known_error": "In our test of r²SCAN near 300 K on 44 crystals that are bonded in three dimensions, it lay typically 13% above single crystals' measured values and 50% above polycrystals', and one in ten was off by a factor of 2."}, "notes": ["The conductivity is a mean over directions, for the perfect lattice as it is at 0 K, whether or not that survives to this temperature.", "The force constants were fitted to the forces in 118 randomly displaced supercells, with Born charges found by perturbation theory with r²SCAN.", "The strongest bonds set the cubic forces' share, which says little of a loosely held atom.", "The carriers' medians are weighted by the heat that each mode carries, and that of the free path needn't be the product of the other two. These medians follow whichever modes still carry the heat, so more scattering can raise them.", "Branches are counted from the lowest at each wavevector.", "The phonons' mesh has 729 wavevectors, and a listed mode's share of the heat is that of all its equivalent wavevectors together. The modes nearest Γ also stand for the longer waves that the mesh misses, so their shares, and those of the lowest frequencies, depend on the mesh.", "Tunnelling between branches is in the conductivity, and is left out of the shares of the heat and of the medians.", "The grains' walls are taken to scatter every phonon. The values by axis within one grain include tunnelling.", "The crystal is taken as perfectly ordered, and any mixing of its elements on one kind of site, as in a solid solution, would usually lower the conductivity, and greatly if their masses differ widely.", "Wavevectors q are in the reciprocal axes of the conventional cell.", "The values leave out spin–orbit coupling.", "The remaining notes are on the crystal's structure and ground state.", "The gap in r²SCAN is typically 20 to 30% too narrow, by our tests."], "structure": {"cell": {"a": 5.971, "b": 5.987, "c": 5.964}, "sites": [["Ir", "4a", 0.006, 0.2434, 0], ["As", "4a", 0.12, 0.1269, 0.3774], ["Se", "4a", 0.1161, 0.6353, 0.113]], "relaxed_in": "r²SCAN", "starting_structure": "a calculated one from the Open Quantum Materials Database"}, "values": {"conductivity_W_per_m_K": 11, "conductivity_by_axis_W_per_m_K": {"a": 11, "b": 10, "c": 12}, "isotopically_pure_conductivity_W_per_m_K": 11, "conductivity_in_100_nm_grains_W_per_m_K": 6.8, "conductivity_by_axis_within_one_100_nm_grain_W_per_m_K": {"a": 6.9, "b": 6.3, "c": 7.2}, "frequency_below_which_heat_is_carried_in_100_nm_grains_cm-1": {"50%": 87, "90%": 172}, "percent_of_heat_by_the_lowest_three_branches_in_100_nm_grains": 68, "lattice_thermal_diffusivity_mm2_per_s": 4.9, "isochoric_heat_capacity_MJ_per_m3_K": 2.28, "heat_carriers": {"median_free_path_nm": 59, "median_speed_km_per_s": 2.9, "median_lifetime_ps": 19, "percent_of_heat_capacity_that_carries_half_the_heat": 1.7}, "frequency_below_which_heat_is_carried_cm-1": {"50%": 73, "90%": 144}, "percent_of_heat_by_frequency_cm-1": {"0 to 40": 17, "40 to 60": 21, "60 to 80": 24, "80 to 100": 14, "100 to 120": 8, "120 to 140": 6, "140 to 160": 4, "160 to 180": 3, "over 180": 5}, "percent_of_heat_by_branch": {"1": 30, "2": 24, "3": 24, "4": 5, "5": 2, "6": 1, "7 to 36": 14}, "modes_that_carry_the_most_heat": [{"branch": 3, "at": "q = (1/9, 1/9, 1/9)", "equivalent_wavevectors": 8, "frequency_cm-1": 55, "speed_km_per_s": 4.9, "lifetime_ps": 36, "percent_of_heat": 2.4}, {"branch": 3, "at": "q = (1/9, 0, 0)", "equivalent_wavevectors": 2, "frequency_cm-1": 36, "speed_km_per_s": 5.6, "lifetime_ps": 59, "percent_of_heat": 1.6}, {"branch": 3, "at": "q = (1/9, 0, 1/9)", "equivalent_wavevectors": 4, "frequency_cm-1": 46, "speed_km_per_s": 5.1, "lifetime_ps": 41, "percent_of_heat": 1.6}, {"branch": 3, "at": "q = (0, 1/9, 1/9)", "equivalent_wavevectors": 4, "frequency_cm-1": 46, "speed_km_per_s": 5.1, "lifetime_ps": 41, "percent_of_heat": 1.6}, {"branch": 3, "at": "q = (1/9, 1/9, 0)", "equivalent_wavevectors": 4, "frequency_cm-1": 46, "speed_km_per_s": 5.1, "lifetime_ps": 40, "percent_of_heat": 1.6}, {"branch": 3, "at": "q = (0, 0, 1/9)", "equivalent_wavevectors": 2, "frequency_cm-1": 36, "speed_km_per_s": 5.7, "lifetime_ps": 54, "percent_of_heat": 1.6}, {"branch": 3, "at": "q = (0, 1/9, 0)", "equivalent_wavevectors": 2, "frequency_cm-1": 35, "speed_km_per_s": 5.6, "lifetime_ps": 54, "percent_of_heat": 1.5}, {"branch": 2, "at": "q = (1/9, 1/9, 1/9)", "equivalent_wavevectors": 8, "frequency_cm-1": 36, "speed_km_per_s": 3.4, "lifetime_ps": 36, "percent_of_heat": 1.1}], "heat_capacity_weighted_anharmonic_linewidth_percent_of_frequency": 0.47, "cubic_forces_at_classical_thermal_displacements_percent_of_harmonic": 14, "four_phonon_percent_of_heat_carrying_phonons_scattering": 4, "tunnelling_percent_of_conductivity": 1}, "ground_state": {"method": "r²SCAN", "program": "dft", "energy_above_hull_meV_per_atom": 0, "magnetic_order": "none"}, "notes_on_the_results": {"notes": ["The conductivity would be 5% higher without four-phonon scattering, and unchanged in the relaxation-time approximation.", "Our own correction for the longest sound waves, which phono3py's mesh samples poorly, gives 9% of the conductivity.", "By the fitted force constants, the lowest optical mode at Γ is 120 cm⁻¹, with 67% of its kinetic energy on Ir, 17% on Se and 16% on As; and the lowest mode of the waves that double the cell, at q = (0, 1/2, 0), is 74 cm⁻¹, moving the atoms mostly along c, with 57% of its kinetic energy on Ir, 29% on As and 14% on Se. A mode can be low because its atoms are heavy, so these shares needn't show which atom is held most loosely.", "A separate calculation of its harmonic spectrum, by frozen waves, found no imaginary mode at its own wavevectors."]}, "run_times": {"this_property": ["Drawing of randomly displaced supercells: 2 s on 4 vCPUs (Intel Xeon).", "r²SCAN single point, 76 runs: from 8 s (48 atoms, 2×2×2 k-mesh) to 75 s (60 atoms, 18 k-points) on 16 vCPUs, summing to 28 min.", "r²SCAN single point, 46 runs: from 29 s (36 atoms, 2×2×2 k-mesh) to 58 s (60 atoms, 4 k-points) on 4 vCPUs, summing to 33 min.", "r²SCAN DFPT permittivity and Born charges with their ground state (12 atoms, 96 k-points, further k-points of its own for the field's response): 51 s on 16 vCPUs (Intel Xeon).", "phono3py and FourPhonon, phonon Boltzmann transport with three-phonon scattering and randomly sampled four-phonon processes, after a fit of force constants to given forces (12 atoms, 729 three-phonon q-points): 4.2 min on 16 vCPUs (Intel Xeon).", "Together these used 11 vCPU-hours."]}}